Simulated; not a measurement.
{"formula": "V3Sn", "space_group": "Pm-3n", "property": "relaxed structure and ground state", "method": {"name": "vdW-DF-cx", "program": "VASP 6.6.1", "in_general": "The crystal is relaxed with density functional theory in VASP, a plane-wave PAW code, using vdW-DF-cx, a nonlocal van der Waals functional, with spin. DFT starts from a learned potential's guess (PET-MAD or PET-OMat) where that lies near the starting structure, and from the starting structure too where the guess goes far. A few collinear magnetic orders are tried wherever a moment survives, and the relaxation keeps the starting symmetry unless such an order lowers it. All this is at 0 K, for perfectly ordered crystals, without zero-point energy, spin–orbit coupling or a Hubbard U. VASP gives the energies, forces and stresses, and our own optimiser moves the atoms and the cell, with the stress corrected for the finite cutoff."}, "structure": {"cell": {"a": 4.905}, "sites": [["V", "6c", 0.25, 0, 0.5], ["Sn", "2a", 0, 0, 0]], "relaxed_in": "vdW-DF-cx", "starting_structure": "a measured one from the Crystallography Open Database", "before_relaxation": {"space_group": "Pm-3n", "cell": {"a": 4.97}, "sites": [["V", "6c", 0.25, 0, 0.5], ["Sn", "2a", 0, 0, 0]]}}, "values": {"volume_Å3_per_atom": 14.75, "density_g_per_cm3": 7.64, "formation_energy_eV_per_atom": -0.097, "band_gap_eV": 0.0, "magnetic_order": "none"}, "measured": ["Measured at an unlisted temperature: a = 4.970 Å (Kanematsu, Transactions of the Japan Institute of Metals, 1986; COD 1540204). The relaxed volume is 3.9% smaller."], "notes_on_the_results": {"notes": ["Relaxed V₃Sn: space group Pm-3n, 8 atoms in the primitive cell, 14.75 Å³ per atom, 7.64 g/cm³", "Neighbours: V has 10 V (2 at 2.45 and 8 at 3.00 Å) and 4 Sn at 2.74 Å. Sn has 12 V at 2.74 Å [icosahedron].", "Formation energy: −0.097 eV per atom, from bcc V (space group Im-3m) and white Sn (space group I4_1/amd; vdW-DF-cx puts this form 56 meV per atom lower than grey Sn).", "Magnetism: no moments. No lower state came from starting with parallel or opposed spins. The first, coarse run had moments, which died in the relaxation.", "Band gap (vdW-DF-cx): none, so it is a metal. The density of states at the Fermi level, averaged over about 0.1 eV, is 1.74 per eV per atom."]}, "run_times": {"this_calculation": ["VASP, vdW-DF-cx single point, 8 runs (8 atoms): from 38 s (256 k-points, light settings) to 2.5 min (256 k-points, spin-polarised, light settings) on 16 vCPUs, summing to 10 min.", "VASP, vdW-DF-cx single point, 3 runs (16 atoms, 128 k-points, spin-polarised, light settings): 4.6 to 7.4 min each on 32 vCPUs (AMD EPYC), summing to 18 min.", "The learned potential PET-OMat, finite-difference Hessian to precondition DFT's relaxation, 2 runs (8 atoms): 9 s each on 4 vCPUs (AMD EPYC).", "VASP, vdW-DF-cx relaxation, 2 runs (8 atoms, 256 k-points, spin-polarised, 3 steps): 3.3 to 3.5 min each on 16 vCPUs.", "VASP, vdW-DF-cx single point with band energies (8 atoms, 500 k-points, bands at 72 k-points): 3.4 min on 16 vCPUs (AMD EPYC).", "Together these used 15 vCPU-hours."]}}